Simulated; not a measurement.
{"formula": "DyFe6Ge6", "space_group": "Cmcm", "property": "magnetic ground state among collinear orders", "method": {"name": "r²SCAN", "program": "our DFT code", "known_error": "On metals of V to Ni other than oxides and halides in our tests, it told rightly whether a magnet has a net moment or is an antiferromagnet in 82 of 96, made strong magnets' net moments 14% too large on average, and gave moments to 13 of 22 that have no magnetic order."}, "notes": ["The moments are spins alone, and a site's is that within a sphere whose radius is about 0.4 of its atom's shortest bond.", "A label such as Fe1 counts that element's sites, in the structure's order.", "Dy is calculated as trivalent, with its 4f electrons held in the core, so their moment and levels are left out. Its PAW file is pslibrary's, regenerated with an added f projector that was set by agreement with VASP.", "r²SCAN can give a metal moments that are too large, or that the real one lacks, and can choose the wrong order."], "caution": "Some of these results are doubtful; see the notes after them.", "structure": {"cell": {"a": 8.169, "b": 17.682, "c": 5.123}, "sites": [["Dy", "4c", 0, 0.1274, 0.25], ["Fe", "8d", 0.25, 0.25, 0], ["Fe", "8e", 0.2497, 0, 0], ["Fe", "8g", 0.2496, 0.3751, 0.25], ["Ge", "4c", 0, 0.2952, 0.25], ["Ge", "4c", 0, 0.46, 0.25], ["Ge", "4c", 0, 0.7899, 0.25], ["Ge", "4c", 0, 0.9579, 0.25], ["Ge", "8g", 0.1538, 0.6247, 0.25]], "relaxed_in": "r²SCAN", "starting_structure": "a calculated one from the Materials Project"}, "values": {"magnetic_order_without_4f_moments": "antiferromagnetic", "kind_of_order_is_decided_in_this_method": true, "net_moment_without_4f_moments_μB_per_formula_unit": 0.0, "site_moments_without_4f_moments_μB": {"Fe1": [2.55, -2.55], "Fe2": [2.55, -2.55], "Fe3": [2.55, -2.55], "Ge5": [0.03, -0.03]}, "list_of_orders": [{"order": "the ground state's order (spins opposed in none of the Fe2–Fe3 pairs at 2.55 Å, none of the Fe1–Fe3 pairs at 2.55 Å and all of the Fe2–Fe2 pairs at 4.10 Å)", "energy_meV_per_magnetic_atom": -12.2}, {"order": "parallel spins", "energy_meV_per_magnetic_atom": 0}, {"order": "spins opposed in none of the Fe2–Fe3 pairs at 2.55 Å, 1/4 of the Fe1–Fe3 pairs at 2.55 Å and all of the Fe2–Fe2 pairs at 4.10 Å", "energy_meV_per_magnetic_atom": 32}, {"order": "spins opposed in all of the Fe2–Fe3 pairs at 2.55 Å, none of the Fe1–Fe3 pairs at 2.55 Å and all of the Fe2–Fe2 pairs at 4.10 Å", "energy_meV_per_magnetic_atom": 90}]}, "ground_state": {"method": "r²SCAN", "program": "our DFT code", "energy_above_hull_meV_per_atom": 0}, "notes_on_the_results": {"notes": ["By their coarse meshes of k-points, the list's energies can be several meV off.", "Spins are parallel out to 2.56 Å, and opposed in all of the Fe1–Fe1 pairs at 4.08 Å and in all of the Fe2–Fe2 pairs at 4.08 Å. The spins form alternating (100) layers, 4.1 Å apart.", "This is the lowest state found from 75 collinear starts. The list's distances and energies, per Fe, are from rougher runs with fewer k-points, on the structure relaxed from parallel spins. With the two compared states relaxed and with the full k-points, this state lies 13.8 meV per Fe below parallel spins. The list leaves out further states, from +39 up."]}}